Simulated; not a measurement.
{"material": "R-3m YOF(0001) on Fdd2 PdF₄(110)", "family": "junctions of semiconductors and insulators", "design": {"substrate": "PdF4", "film": "YOF", "fit": 1}, "method": "One abrupt interface between two stoichiometric slabs in vacuum, at 0 K, with the film strained to the substrate. Indices are on the axes of each space group's standard setting. Each crystal was relaxed beforehand in r²SCAN+rVV10 in VASP. The learned potential PET-MAD ranked its faces and endings, and with D3 chose the arrangement, and but for magnetic metals and some other magnets set the film's thinning and inner displacements and each slab's far face, which DFT holds as they are. r²SCAN+rVV10 in our DFT code (PAW, 480 eV, dipole correction) relaxed up to 6 Å on each side of the interface, and the same atoms of each slab alone, for up to three pairs of endings. The values are those of the pair with the highest work of separation less the cost of its two cuts, which is the potential's less what the bare slabs gain in DFT. Band edges are those of the unstrained bulk crystals in HSE06, plus any spin–orbit shift from r²SCAN in VASP, lined up by the atoms' potentials in each slab's middle, and followed to the interface along any field there.", "check_against_measurements": {"summary": "The valence offsets were compared with published measurements on 103 pairs, whatever face was measured, and the conduction offsets on 40, many of them derived from measured gaps. They were 0.91 and 0.93 eV off (root mean square). Half of the valence offsets were within 0.38 eV, but 19 missed by over 1 eV, and the worst by 3.9 eV. Sorted afterwards, those with a face that is said to be made neutral by a partly filled plane, or with a warning of a field, did no better than predicting no change, and those with a gap of over 6 eV were about 1.2 eV off. The work and the dipole are unchecked. About a fifth of the library was added after this comparison: most of its magnets, ordered alloys and semimetals, every crystal of over 24 atoms, and those with Pr, Nd or a noble gas.", "properties": {"valence offset": {"bar": "missed, with a mean error in a change of 0.92 eV, against a bar of 0.35 and 1.76 for predicting no change", "least_change_taken_as_resolved": "0.95 eV"}, "conduction offset": {"bar": "missed, with a mean error in a change of 0.70 eV, against a bar of 0.35 and 1.42 for predicting no change", "least_change_taken_as_resolved": "0.95 eV"}}}, "known_limit": "Our DFT code often warns that a k-mesh, which is shifted off Γ, lacks the crystal's symmetry. For 107 bulk crystals with that warning, the HSE06 gaps were within 0.1 eV of VASP's. Its effect on the slabs is untested.", "warnings": ["Nothing tests how far the two crystals would react in time, or whether this interface could be grown. Other faces, endings or oxygen contents can give very different values."], "caution": "Some of these results are doubtful; see the notes after them.", "substrate": {"formula": "PdF4", "space_group": "Fdd2", "lattice_lengths_A": [9.1, 9.437, 5.586], "face": "(110)", "cells_in_the_ending": 1, "outer_planes_before_relaxing": "F, F at 0.6 Å, Pd₂F₂ at 1.8 Å, F₂ at 2.1 Å (the cut goes through a plane of F₂, and leaves it partly filled, with F)", "on_the_relaxed_bare_face": "each element's outermost atom lies at a depth of 0.0 Å for F and 1.8 Å for Pd", "hse06_gap_eV": 2.96, "r2scan_rvv10_gap_without_spin_orbit_coupling_eV": 1.27, "spin_orbit_coupling_included": true, "bare_ionisation_energy_eV": 10.72, "bare_electron_affinity_eV": 7.76}, "film": {"formula": "YOF", "space_group": "R-3m", "lattice_lengths_A": [3.786, 3.786, 18.832], "face": "(0001)", "cells_in_the_ending": 1, "outer_planes_before_relaxing": "F, Y at 1.0 Å, O at 1.6 Å", "on_the_relaxed_bare_face": "each element's outermost atom lies at a depth of 0.0 Å for F, 1.1 Å for Y and 1.7 Å for O", "note": "The lattice lengths are the unstrained crystal's, and the bare levels the strained film's.", "hse06_gap_eV": 6.66, "r2scan_rvv10_gap_without_spin_orbit_coupling_eV": 5.47, "spin_orbit_coupling_included": true, "bare_ionisation_energy_eV": 7.59, "bare_electron_affinity_eV": 0.93}, "fit": "6 cells of YOF(0001) on 2 of PdF₄(110), with [10-10] along [1-10], in 73.2 Å² and 248 atoms; the film is strained by +0.0% and −1.6% in the plane and +1.0% along its normal", "values": {"valence_offset_eV": 1.34, "conduction_offset_eV": 5.04, "work_of_separation_J_per_m2": 0.41, "shortest_distance_across_A": 2.29, "interface_dipole_eV": -1.8, "alignment": "staggered (type II), with the lower conduction edge in PdF₄ and the higher valence edge in YOF"}, "standard_errors": {}, "definitions": {"valence_offset_eV": "The film's valence edge less the substrate's.", "conduction_offset_eV": "The film's conduction edge less the substrate's.", "work_of_separation_J_per_m2": "The energy to part the interface into two relaxed slabs, with the film still strained.", "shortest_distance_across_A": "The shortest distance between an atom of the substrate and one of the film.", "interface_dipole_eV": "How far joining raises the film's levels against the substrate's, from where a common vacuum level puts them."}, "search": ["the learned potential PET-MAD, with D3's dispersion, relaxed 32 placings, and has a work of separation of 0.72 J/m² for this one", "PdF₄ ends, before relaxing and in one cell of its face, in F, F at 0.6 Å, Pd₂F₂ at 1.8 Å, F₂ at 2.1 Å (the cut goes through a plane of F₂, and leaves it partly filled, with F)", "YOF ends, before relaxing and in one cell of its face, in F, Y at 1.0 Å, O at 1.6 Å"], "other_endings": [], "bonding": "shortest distance across 2.29 Å (Y–F, the film's atom first); contacts within 1.17 times their covalent radii and 0.7 Å of both atoms' shortest: Y–F 4.1 per nm² at 2.29–2.87 Å", "structure": {"cell_A": [[0.0, 6.555, 0.0], [-11.172, 0.0, 0.0], [0.0, 0.0, 56.0]], "symbols": "F F F F Pd Pd F F F F F F F F Pd Pd F F F F F F F F Pd Pd F F F F F F F F Pd Pd F F F F F F F F Pd Pd F F F F F F F F Pd Pd F F F F F F F F Pd Pd F F F F F F F F Pd Pd F F F F F F F F Pd Pd F F F F F F F F Pd Pd F F F F F F F F Pd Pd F F F F F F F F Pd Pd F F F F F F F F Pd Pd F F F F F F F F Pd Pd F F F F F Y O O Y F F Y O O Y F F Y O O Y F F Y O O Y F F Y O O Y F F Y O O Y F F Y O O Y F F Y O O Y F F Y O O Y F F Y O O Y F F Y O O Y F F Y O O Y F F Y O O Y F F Y O O Y F F Y O O Y F F Y O O Y F F Y O O Y F F Y O O Y F", "substrate_atoms": 140, "positions_from_the_learned_potential_A": [[-5.61, 5.59, 6.8], [-5.38, 2.62, 7.22], [-1.4, 0.56, 8.44], [-4.2, 0.6, 8.49], [-0.11, 5.81, 8.62], [-4.28, 2.52, 8.68], [-4.21, 4.46, 8.83], [-1.38, 4.48, 8.78], [-5.56, 2.36, 10.0], [-2.84, 2.42, 10.06], [-5.63, 6.06, 10.61], [-2.76, 6.07, 10.66], [-4.16, 3.99, 11.79], [-1.4, 4.02, 11.79], [-2.89, 2.67, 11.99], [-1.49, 5.95, 11.98], [-1.4, 1.32, 12.15], [-4.16, 1.35, 12.18], [-2.75, 5.82, 13.33], [-5.58, 5.83, 13.34], [-2.79, 2.93, 13.91], [-5.54, 2.94, 13.92], [-1.35, 0.86, 15.08], [-4.19, 0.87, 15.09], [-0.08, 6.08, 15.26], [-4.27, 2.8, 15.26], [-4.19, 4.73, 15.44], [-1.35, 4.74, 15.45], [-5.54, 2.66, 16.61], [-2.79, 2.67, 16.61], [-5.58, 6.32, 17.19], [-2.75, 6.33, 17.2], [-4.14, 4.26, 18.35], [-1.39, 4.26, 18.36], [-2.88, 2.92, 18.54], [-1.48, 6.2, 18.54], [-1.39, 1.57, 18.71], [-4.14, 1.58, 18.72], [-2.75, 6.06, 19.88], [-5.58, 6.07, 19.89], [-2.79, 3.17, 20.46], [-5.54, 3.18, 20.47], [-1.35, 1.1, 21.63], [-4.19, 1.11, 21.64], [-0.08, 6.32, 21.81], [-4.27, 3.04, 21.81], [-4.19, 4.97, 21.99], [-1.35, 4.98, 22.0], [-5.54, 2.9, 23.16], [-2.79, 2.91, 23.16], [-5.58, 0.01, 23.74], [-2.75, 0.02, 23.75], [-4.17, 4.53, 24.88], [-1.4, 4.57, 24.96], [-2.89, 3.22, 25.06], [-1.49, 6.51, 25.1], [-1.41, 1.88, 25.26], [-4.17, 1.9, 25.26], [-2.76, 6.41, 26.44], [-5.61, 6.23, 26.46], [-2.82, 3.47, 26.99], [-5.55, 3.51, 27.1], [-1.45, 1.2, 28.84], [-4.14, 1.36, 28.1], [-0.11, 6.5, 28.53], [-4.2, 3.28, 28.37], [-4.14, 5.2, 28.67], [-1.38, 5.15, 28.49], [-5.26, 3.1, 29.88], [-5.47, 0.41, 30.22], [-0.03, 5.59, 6.8], [-10.97, 2.62, 7.22], [-6.99, 0.56, 8.44], [-9.78, 0.6, 8.49], [-5.7, 5.81, 8.62], [-9.86, 2.52, 8.68], [-9.79, 4.46, 8.83], [-6.97, 4.48, 8.78], [-11.15, 2.36, 10.0], [-8.42, 2.42, 10.06], [-0.05, 6.06, 10.61], [-8.34, 6.07, 10.66], [-9.75, 3.99, 11.79], [-6.99, 4.02, 11.79], [-8.48, 2.67, 11.99], [-7.07, 5.95, 11.98], [-6.99, 1.32, 12.15], [-9.74, 1.35, 12.18], [-8.33, 5.82, 13.33], [-11.17, 5.83, 13.34], [-8.38, 2.93, 13.91], [-11.13, 2.94, 13.92], [-6.94, 0.86, 15.08], [-9.77, 0.87, 15.09], [-5.67, 6.08, 15.26], [-9.86, 2.8, 15.26], [-9.77, 4.73, 15.44], [-6.94, 4.74, 15.45], [-11.13, 2.66, 16.61], [-8.38, 2.67, 16.61], [-11.17, 6.32, 17.19], [-8.33, 6.33, 17.2], [-9.73, 4.26, 18.35], [-6.98, 4.26, 18.36], [-8.46, 2.92, 18.54], [-7.07, 6.2, 18.54], [-6.98, 1.57, 18.71], [-9.73, 1.58, 18.72], [-8.33, 6.06, 19.88], [-11.17, 6.07, 19.89], [-8.38, 3.17, 20.46], [-11.13, 3.18, 20.47], [-6.94, 1.1, 21.63], [-9.77, 1.11, 21.64], [-5.67, 6.32, 21.81], [-9.86, 3.04, 21.81], [-9.77, 4.97, 21.99], [-6.94, 4.98, 22.0], [-11.13, 2.9, 23.16], [-8.38, 2.91, 23.16], [-11.17, 0.01, 23.74], [-8.33, 0.02, 23.75], [-9.79, 4.42, 24.98], [-7.01, 4.47, 24.94], [-8.49, 3.11, 25.09], [-7.07, 6.41, 25.08], [-6.98, 1.79, 25.26], [-9.75, 1.78, 25.25], [-8.33, 6.28, 26.43], [-0.08, 0.02, 26.55], [-8.45, 3.24, 27.06], [-0.04, 3.11, 27.22], [-6.9, 1.34, 28.2], [-9.8, 1.35, 28.68], [-5.62, 0.02, 28.38], [-9.83, 3.29, 28.46], [-9.75, 5.21, 28.3], [-6.92, 5.3, 28.76], [-10.95, 3.47, 29.96], [-11.12, 6.26, 30.4], [-1.69, 0.62, 49.2], [-11.0, 1.7, 48.12], [-11.0, 6.08, 47.54], [-11.0, 1.69, 45.85], [-9.14, 2.79, 45.28], [-1.69, 0.6, 44.21], [-1.69, 2.78, 42.85], [-1.69, 0.59, 41.79], [-11.0, 1.69, 41.22], [-1.69, 0.59, 39.5], [-11.0, 1.69, 38.93], [-11.0, 6.06, 37.87], [-11.0, 1.67, 36.5], [-9.15, 2.77, 35.39], [-1.67, 0.58, 34.82], [-1.68, 2.75, 33.17], [-1.66, 0.56, 32.46], [-10.97, 1.7, 31.72], [-5.41, 0.62, 49.2], [-3.55, 1.7, 48.12], [-3.55, 6.08, 47.54], [-3.55, 1.69, 45.85], [-1.69, 2.79, 45.28], [-5.41, 0.6, 44.21], [-5.41, 2.78, 42.85], [-5.41, 0.59, 41.79], [-3.55, 1.69, 41.22], [-5.41, 0.59, 39.5], [-3.55, 1.69, 38.93], [-3.55, 6.06, 37.87], [-3.54, 1.67, 36.5], [-1.68, 2.75, 35.38], [-5.41, 0.57, 34.88], [-5.42, 2.69, 33.18], [-5.41, 0.57, 32.47], [-3.45, 1.7, 31.52], [-3.55, 3.9, 49.2], [-1.69, 4.98, 48.12], [-1.69, 2.8, 47.54], [-1.69, 4.97, 45.85], [-11.0, 6.07, 45.28], [-3.55, 3.88, 44.21], [-3.55, 6.05, 42.85], [-3.55, 3.87, 41.79], [-1.69, 4.97, 41.22], [-3.55, 3.87, 39.5], [-1.69, 4.97, 38.93], [-1.69, 2.79, 37.87], [-1.69, 4.95, 36.5], [-11.0, 6.03, 35.38], [-3.56, 3.86, 34.84], [-3.54, 6.06, 33.16], [-3.56, 3.83, 32.56], [-1.81, 4.87, 31.54], [-9.13, 0.62, 49.2], [-7.27, 1.7, 48.12], [-7.27, 6.08, 47.54], [-7.27, 1.69, 45.85], [-5.41, 2.79, 45.28], [-9.14, 0.6, 44.21], [-9.14, 2.78, 42.85], [-9.14, 0.59, 41.79], [-7.27, 1.69, 41.22], [-9.14, 0.59, 39.5], [-7.27, 1.69, 38.93], [-7.27, 6.06, 37.87], [-7.29, 1.68, 36.5], [-5.41, 2.74, 35.4], [-9.15, 0.59, 34.84], [-9.14, 2.79, 33.19], [-9.14, 0.58, 32.53], [-7.4, 1.73, 31.54], [-7.27, 3.9, 49.2], [-5.41, 4.98, 48.12], [-5.41, 2.8, 47.54], [-5.41, 4.97, 45.85], [-3.55, 6.07, 45.28], [-7.27, 3.88, 44.21], [-7.27, 6.05, 42.85], [-7.27, 3.87, 41.79], [-5.41, 4.97, 41.22], [-7.27, 3.87, 39.5], [-5.41, 4.97, 38.93], [-5.41, 2.79, 37.87], [-5.41, 4.94, 36.51], [-3.54, 6.05, 35.38], [-7.26, 3.87, 34.85], [-7.27, 6.06, 33.17], [-7.27, 3.85, 32.55], [-5.41, 4.89, 31.71], [-11.0, 3.9, 49.2], [-9.14, 4.98, 48.12], [-9.13, 2.8, 47.54], [-9.14, 4.97, 45.85], [-7.28, 6.07, 45.28], [-11.0, 3.88, 44.21], [-11.0, 6.05, 42.85], [-11.0, 3.87, 41.79], [-9.14, 4.97, 41.22], [-11.0, 3.87, 39.5], [-9.14, 4.97, 38.93], [-9.14, 2.79, 37.87], [-9.13, 4.96, 36.5], [-7.27, 6.05, 35.39], [-11.0, 3.87, 34.85], [-10.99, 5.99, 33.15], [-11.0, 3.87, 32.43], [-9.03, 4.92, 31.51]], "relaxed_positions_A": [[-5.61, 5.59, 6.8], [-5.38, 2.62, 7.22], [-1.4, 0.56, 8.44], [-4.2, 0.6, 8.49], [-0.11, 5.81, 8.62], [-4.28, 2.52, 8.68], [-4.21, 4.46, 8.83], [-1.38, 4.48, 8.78], [-5.56, 2.36, 10.0], [-2.84, 2.42, 10.06], [-5.63, 6.06, 10.61], [-2.76, 6.07, 10.66], [-4.16, 3.99, 11.79], [-1.4, 4.02, 11.79], [-2.89, 2.67, 11.99], [-1.49, 5.95, 11.98], [-1.4, 1.32, 12.15], [-4.16, 1.35, 12.18], [-2.75, 5.82, 13.33], [-5.58, 5.83, 13.34], [-2.79, 2.93, 13.91], [-5.54, 2.94, 13.92], [-1.35, 0.86, 15.08], [-4.19, 0.87, 15.09], [-0.08, 6.08, 15.26], [-4.27, 2.8, 15.26], [-4.19, 4.73, 15.44], [-1.35, 4.74, 15.45], [-5.54, 2.66, 16.61], [-2.79, 2.67, 16.61], [-5.58, 6.32, 17.19], [-2.75, 6.33, 17.2], [-4.14, 4.26, 18.35], [-1.39, 4.26, 18.36], [-2.88, 2.92, 18.54], [-1.48, 6.2, 18.54], [-1.39, 1.57, 18.71], [-4.14, 1.58, 18.72], [-2.75, 6.06, 19.88], [-5.58, 6.07, 19.89], [-2.79, 3.17, 20.46], [-5.54, 3.18, 20.47], [-1.35, 1.1, 21.63], [-4.19, 1.11, 21.64], [-0.08, 6.32, 21.81], [-4.27, 3.04, 21.81], [-4.19, 4.97, 21.99], [-1.35, 4.98, 22.0], [-5.54, 2.9, 23.16], [-2.79, 2.91, 23.16], [-5.58, 0.01, 23.74], [-2.75, 0.02, 23.75], [-4.15, 4.53, 24.88], [-1.4, 4.56, 24.95], [-2.88, 3.21, 25.07], [-1.48, 6.5, 25.1], [-1.41, 1.87, 25.25], [-4.15, 1.88, 25.26], [-2.75, 6.4, 26.44], [-5.62, 6.23, 26.45], [-2.82, 3.47, 26.98], [-5.59, 3.52, 27.04], [-1.42, 1.2, 28.75], [-4.16, 1.34, 28.08], [-0.08, 6.49, 28.5], [-4.25, 3.27, 28.34], [-4.16, 5.2, 28.64], [-1.34, 5.13, 28.46], [-5.34, 3.09, 29.84], [-5.47, 0.39, 30.21], [-0.03, 5.59, 6.8], [-10.97, 2.62, 7.22], [-6.99, 0.56, 8.44], [-9.78, 0.6, 8.49], [-5.7, 5.81, 8.62], [-9.86, 2.52, 8.68], [-9.79, 4.46, 8.83], [-6.97, 4.48, 8.78], [-11.15, 2.36, 10.0], [-8.42, 2.42, 10.06], [-0.05, 6.06, 10.61], [-8.34, 6.07, 10.66], [-9.75, 3.99, 11.79], [-6.99, 4.02, 11.79], [-8.48, 2.67, 11.99], [-7.07, 5.95, 11.98], [-6.99, 1.32, 12.15], [-9.74, 1.35, 12.18], [-8.33, 5.82, 13.33], [-11.17, 5.83, 13.34], [-8.38, 2.93, 13.91], [-11.13, 2.94, 13.92], [-6.94, 0.86, 15.08], [-9.77, 0.87, 15.09], [-5.67, 6.08, 15.26], [-9.86, 2.8, 15.26], [-9.77, 4.73, 15.44], [-6.94, 4.74, 15.45], [-11.13, 2.66, 16.61], [-8.38, 2.67, 16.61], [-11.17, 6.32, 17.19], [-8.33, 6.33, 17.2], [-9.73, 4.26, 18.35], [-6.98, 4.26, 18.36], [-8.46, 2.92, 18.54], [-7.07, 6.2, 18.54], [-6.98, 1.57, 18.71], [-9.73, 1.58, 18.72], [-8.33, 6.06, 19.88], [-11.17, 6.07, 19.89], [-8.38, 3.17, 20.46], [-11.13, 3.18, 20.47], [-6.94, 1.1, 21.63], [-9.77, 1.11, 21.64], [-5.67, 6.32, 21.81], [-9.86, 3.04, 21.81], [-9.77, 4.97, 21.99], [-6.94, 4.98, 22.0], [-11.13, 2.9, 23.16], [-8.38, 2.91, 23.16], [-11.17, 0.01, 23.74], [-8.33, 0.02, 23.75], [-9.76, 4.43, 24.97], [-7.01, 4.47, 24.92], [-8.48, 3.11, 25.09], [-7.07, 6.41, 25.08], [-6.98, 1.78, 25.26], [-9.73, 1.77, 25.26], [-8.32, 6.27, 26.43], [-0.06, -0.02, 26.51], [-8.43, 3.25, 27.04], [-0.04, 3.12, 27.13], [-6.89, 1.34, 28.2], [-9.79, 1.34, 28.63], [-5.62, 0.01, 28.38], [-9.84, 3.29, 28.43], [-9.73, 5.22, 28.3], [-6.92, 5.29, 28.74], [-10.95, 3.45, 29.94], [-11.12, 6.28, 30.36], [-1.68, 0.62, 49.16], [-10.99, 1.69, 48.08], [-10.99, 6.07, 47.5], [-10.99, 1.68, 45.81], [-9.13, 2.79, 45.24], [-1.68, 0.6, 44.16], [-1.68, 2.77, 42.81], [-1.68, 0.59, 41.75], [-10.99, 1.69, 41.18], [-1.68, 0.59, 39.46], [-10.99, 1.69, 38.89], [-10.99, 6.06, 37.83], [-11.0, 1.67, 36.46], [-9.14, 2.76, 35.4], [-1.67, 0.57, 34.8], [-1.68, 2.75, 33.18], [-1.67, 0.56, 32.5], [-10.97, 1.7, 31.73], [-5.41, 0.62, 49.16], [-3.55, 1.69, 48.08], [-3.54, 6.07, 47.5], [-3.55, 1.68, 45.81], [-1.69, 2.79, 45.24], [-5.41, 0.6, 44.16], [-5.41, 2.77, 42.81], [-5.41, 0.59, 41.75], [-3.55, 1.69, 41.18], [-5.41, 0.59, 39.46], [-3.55, 1.69, 38.89], [-3.55, 6.06, 37.83], [-3.53, 1.67, 36.46], [-1.68, 2.75, 35.4], [-5.41, 0.57, 34.85], [-5.41, 2.69, 33.18], [-5.41, 0.57, 32.49], [-3.45, 1.71, 31.52], [-3.54, 3.9, 49.16], [-1.68, 4.97, 48.08], [-1.68, 2.8, 47.5], [-1.68, 4.96, 45.81], [-11.0, 6.06, 45.24], [-3.55, 3.87, 44.16], [-3.55, 6.05, 42.81], [-3.55, 3.87, 41.75], [-1.68, 4.97, 41.18], [-3.55, 3.86, 39.46], [-1.68, 4.96, 38.89], [-1.68, 2.78, 37.83], [-1.68, 4.95, 36.46], [-11.0, 6.03, 35.39], [-3.55, 3.86, 34.84], [-3.55, 6.06, 33.16], [-3.56, 3.83, 32.58], [-1.79, 4.88, 31.56], [-9.13, 0.62, 49.16], [-7.27, 1.69, 48.08], [-7.27, 6.07, 47.5], [-7.27, 1.68, 45.81], [-5.41, 2.79, 45.24], [-9.13, 0.6, 44.16], [-9.13, 2.77, 42.81], [-9.13, 0.59, 41.75], [-7.27, 1.69, 41.18], [-9.13, 0.59, 39.46], [-7.27, 1.69, 38.89], [-7.27, 6.06, 37.83], [-7.28, 1.67, 36.46], [-5.41, 2.74, 35.41], [-9.14, 0.58, 34.82], [-9.14, 2.78, 33.19], [-9.14, 0.58, 32.54], [-7.38, 1.72, 31.54], [-7.27, 3.9, 49.16], [-5.41, 4.97, 48.08], [-5.41, 2.8, 47.5], [-5.41, 4.96, 45.81], [-3.55, 6.06, 45.24], [-7.27, 3.87, 44.16], [-7.27, 6.05, 42.81], [-7.27, 3.87, 41.75], [-5.41, 4.97, 41.18], [-7.27, 3.86, 39.46], [-5.41, 4.96, 38.89], [-5.41, 2.78, 37.83], [-5.41, 4.94, 36.47], [-3.54, 6.04, 35.4], [-7.26, 3.86, 34.83], [-7.27, 6.05, 33.16], [-7.26, 3.84, 32.56], [-5.4, 4.87, 31.69], [-10.99, 3.9, 49.16], [-9.13, 4.97, 48.08], [-9.13, 2.8, 47.5], [-9.13, 4.96, 45.81], [-7.27, 6.06, 45.24], [-10.99, 3.87, 44.16], [-10.99, 6.05, 42.81], [-10.99, 3.87, 41.75], [-9.13, 4.97, 41.18], [-10.99, 3.86, 39.46], [-9.13, 4.96, 38.89], [-9.13, 2.78, 37.83], [-9.13, 4.95, 36.46], [-7.27, 6.04, 35.4], [-11.0, 3.86, 34.82], [-10.99, 5.99, 33.14], [-11.0, 3.86, 32.45], [-9.04, 4.9, 31.51]], "largest_force_eV_per_A": 0.025}, "notes_on_the_results": {"warnings": ["The slab of PdF₄ carries a field, by which its levels are put 0.25 eV lower at the interface than in its middle. The values are less sure for that.", "Alone, the slab of PdF₄ has states deep in its gap, as a face that isn't fully reconstructed does. Its bare levels, the dipole and the work may therefore be far from a real surface's, and so may the line-up where the crystals hardly bond.", "The joined cell has next to no gap in r²SCAN, so the offsets depend on how the states there are filled.", "The calculated cell of PdF₄ differs in shape from its measured one by over 5%, so the fit and the strains may not be the real crystal's."]}, "run_times": ["structure search with the learned potential PET-MAD and D3 (248 atoms): 861 s on 16 vCPUs (AMD EPYC).", "r²SCAN+rVV10 potentials and edges of a bulk crystal in our DFT code, 2 runs (6 to 10 atoms): 9 to 11 s each on 16 vCPUs (AMD EPYC).", "HSE06 band edges of a bulk crystal in our DFT code, 2 runs (6 to 10 atoms): 9 to 19 s each on 16 vCPUs (AMD EPYC, Intel Xeon).", "r²SCAN+rVV10 relaxation of a slab in our DFT code, 3 runs (108 to 248 atoms): 154 to 2,959 s each on 16 vCPUs (AMD EPYC, Intel Xeon).", "r²SCAN+rVV10 single point of a slab in our DFT code, 3 runs (108 to 248 atoms): 73 to 688 s each on 16 vCPUs (AMD EPYC, Intel Xeon)."]}